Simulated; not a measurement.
{"formula": "Pt2NiGe", "space_group": "Fmmm", "property": "Seebeck coefficient against doping and temperature", "of": {"carriers": "electrons"}, "method": {"name": "Boltzmann equation at a constant relaxation time, on HSE06's bands with spin–orbit coupling, as our own script fitted them to its levels and r²SCAN's", "program": "The DFT code and BoltzTraP2 26.3.1", "known_error": "In our tests on five undoped semimetals at 300 K, it had the wrong sign in two, and missed the measured coefficients by 8 to 79 μV/K, while it gave another, Fe₂VAl, a false gap of about 1 eV. In later tests with the DFT code on ScAs and WSi₂, whose bands overlap by over 1 eV, it had the right signs, and missed their small coefficients by up to 7 μV/K. Our only test on a doped crystal whose bands overlap by over 0.1 eV in r²SCAN was Cu₃SbSe₄, which is really a semiconductor, and there it missed measured coefficients by up to 370 μV/K."}, "notes": ["BoltzTraP2 interpolated the bands from 851 k-points that symmetry leaves distinct, and misses further points near the edges by about 4 meV.", "Each mass is that of one parabolic band with as many electrons and the same conductivity or Seebeck coefficient. Those are of the electrons alone, and count the undoped crystal's own among them.", "The values without an axis are for grains of all orientations side by side.", "While one sign of carrier conducts, the coefficient depends on how the relaxation time changes with energy, and not on its length. The second set of values has scattering in proportion to the density of states, which in doped crystals missed measurements by more, nearly always falling short, and sometimes had the wrong sign. Among undoped semimetals it had the measured sign in CoSi, NbP, NbAs, TaAs and ScAs, but on r²SCAN's bands not in Fe₂VAl.", "Doping only moves the Fermi level in the static crystal's bands, which is crude at 10²¹ per cm³. Phonon drag and polarons are left out, and whether the crystal can be so doped or so heated isn't calculated."], "caution": "Some of these results are doubtful; see the notes after them.", "structure": {"cell": {"a": 7.366, "b": 7.679, "c": 7.848}, "sites": [["Pt", "8f", 0.25, 0.25, 0.25], ["Pt", "8g", 0.1964, 0, 0], ["Ni", "8h", 0, 0.3025, 0], ["Ge", "8i", 0, 0, 0.2661]], "relaxed_in": "r²SCAN", "starting_structure": "a calculated one from the Materials Project"}, "values": {"net_doping_per_cm3": [1e+18, 1e+19, 1e+20, 1e+21], "seebeck_coefficient_microvolt_per_K": {"300 K": [20, 19, 14, -17], "600 K": [29, 28, 24, -23], "900 K": [22, 21, 17, -29]}, "seebeck_coefficient_with_scattering_by_density_of_states_microvolt_per_K": {"300 K": [1, 1, 0, -28], "600 K": [-11, -11, -13, -30], "900 K": [-25, -25, -26, -33]}, "seebeck_coefficient_by_axis_microvolt_per_K": {"a": {"300 K": [16, 15, 7, -32], "600 K": [19, 18, 12, -43], "900 K": [7, 6, 1, -49]}, "b": {"300 K": [14, 14, 7, -21], "600 K": [19, 19, 13, -32], "900 K": [10, 9, 5, -39]}, "c": {"300 K": [27, 27, 24, 6], "600 K": [47, 47, 44, 11], "900 K": [49, 48, 46, 9]}}, "conductivity_over_relaxation_time_1e18_per_ohm_m_s": {"300 K": [54, 54, 53, 59], "600 K": [64, 64, 63, 65], "900 K": [76, 75, 75, 76]}, "conductivity_over_relaxation_time_by_axis_1e18_per_ohm_m_s": {"a": {"300 K": [44, 44, 43, 59], "600 K": [57, 57, 56, 65], "900 K": [71, 71, 71, 78]}, "b": {"300 K": [56, 56, 55, 68], "600 K": [68, 68, 67, 74], "900 K": [81, 81, 81, 86]}, "c": {"300 K": [63, 62, 60, 51], "600 K": [68, 68, 67, 56], "900 K": [75, 75, 73, 66]}}, "undoped_seebeck_coefficient_microvolt_per_K": {"300 K": 20, "600 K": 29, "900 K": 22}, "undoped_seebeck_coefficient_with_scattering_by_density_of_states_microvolt_per_K": {"300 K": 1, "600 K": -11, "900 K": -25}, "undoped_seebeck_coefficient_by_axis_microvolt_per_K": {"a": {"300 K": 16, "600 K": 19, "900 K": 7}, "b": {"300 K": 14, "600 K": 19, "900 K": 10}, "c": {"300 K": 27, "600 K": 47, "900 K": 49}}, "undoped_conductivity_over_relaxation_time_1e18_per_ohm_m_s": {"300 K": 54, "600 K": 64, "900 K": 76}, "undoped_conductivity_over_relaxation_time_by_axis_1e18_per_ohm_m_s": {"a": {"300 K": 44, "600 K": 57, "900 K": 71}, "b": {"300 K": 56, "600 K": 68, "900 K": 81}, "c": {"300 K": 63, "600 K": 68, "900 K": 75}}, "undoped_carriers_of_each_sign_per_cm3": {"300 K": 5e+20, "600 K": 6.4e+20, "900 K": 8.4e+20}, "fermi_level_above_the_conduction_band_bottom_eV": {"300 K": [0.27, 0.27, 0.28, 0.38], "600 K": [0.28, 0.28, 0.29, 0.38], "900 K": [0.3, 0.3, 0.3, 0.38]}, "conductivity_mass_in_electron_masses": {"300 K": [0.53, 0.53, 0.54, 0.65], "600 K": [0.59, 0.59, 0.59, 0.67], "900 K": [0.63, 0.63, 0.64, 0.68]}, "seebeck_mass_in_electron_masses": {"300 K": [1.2, 1.2, 1.2, 1.3], "600 K": [1.2, 1.2, 1.2, 1.4], "900 K": [1.4, 1.4, 1.4, 1.6]}, "highest_power_factor_over_relaxation_time_1e10_W_per_m_K2_s": {"300 K": 1.7, "600 K": 3.5, "900 K": 6.3}, "doping_at_that_power_factor_per_cm3": {"300 K": 1e+21, "600 K": 1e+21, "900 K": 1e+21}, "seebeck_coefficient_at_that_power_factor_microvolt_per_K": {"300 K": -17, "600 K": -23, "900 K": -29}, "overlap_of_these_bands_eV": 0.51}, "ground_state": {"method": "r²SCAN", "program": "dft", "energy_above_hull_meV_per_atom": 16, "magnetic_order": "none"}, "notes_on_the_results": {"notes": ["The bands are r²SCAN's, corrected by a fit to HSE06's own levels at 54 k-points. Near the edges the fit misses a point that is left out of it by about 12 meV, on average.", "The bands have an overlap of 0.51 eV, against an overlap of 0.35 eV in r²SCAN with spin–orbit coupling. A narrow gap or an overlap can change much with the method, and these results with it. HSE06 was made self-consistent on a thin k-mesh, which can widen a narrow gap by about 0.05 eV.", "Within 0.3 eV of their bottom, the conduction bands have minima at a point near k = (0, 0, 0.31) (2 valleys) and at a point near k = (0.23, 0.31, 0) (4 valleys, 0.25 eV higher). Here k is in the reciprocal axes of the conventional cell. Valleys with a barrier of under 15 meV between them count as one.", "If the real crystal has a gap, even HSE06 may leave it too narrow or closed, since the structure was relaxed without one, which can move the bonds that set it.", "The undoped crystal's own electrons and holes change the coefficient by 10 μV/K or more up to 10²¹ per cm³ at 300 K, up to 10²¹ at 600 K and up to 10²¹ at 900 K, and the second set's often at heavier doping and lower temperature too. Those values, of which some even have their sign reversed, hang on the overlap, and on giving electrons and holes the same relaxation time.", "The undoped values hang on the overlap, and the coefficient above all on the assumption that electrons and holes have the same relaxation time. At 600 and 900 K the two sets disagree even in its sign, so the bands alone don't settle it.", "The highest power factor is sought among the dopings of 10¹⁷ to 10²¹ per cm³ that give the coefficient the carriers' own sign, and leave the Fermi level within 0.5 eV of the overlap. At 300, 600 and 900 K it is still rising at one of those limits. At 300, 600 and 900 K its coefficient is under 100 μV/K in size, so the carriers' own conduction of heat would leave a poor thermoelectric."]}, "run_times": {"this_property": ["r²SCAN+SOC single point with band energies, 14 runs (8 atoms, 8×8×8 k-mesh): from 17 s (bands at 12 k-points) to 40 s (bands at 92 k-points) on 16 vCPUs (AMD EPYC), summing to 6.5 min.", "Gaussian-process model of a hybrid's correction to the bands, 4 runs: 3 to 5 s each on 4 vCPUs (AMD EPYC), summing to 16 s.", "HSE06+SOC single point with band energies, 3 runs (8 atoms, 45 k-points, light settings): from 6.0 min (bands at 12 k-points) to 7.1 min (bands at 18 k-points) on 16 vCPUs (AMD EPYC), summing to 19 min.", "BoltzTraP2, band interpolation and Boltzmann transport (8 atoms, 11 bands, 851 irreducible k-points): 56 s on 4 vCPUs (AMD EPYC).", "BoltzTraP2, band interpolation and search for valleys (8 atoms, 11 bands, 851 irreducible k-points): 47 s on 4 vCPUs (AMD EPYC).", "Together these used 7.0 vCPU-hours."]}}